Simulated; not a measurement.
{"material": "ErH₂ on β-Ga₂O₃(-201)", "family": "contacts to zinc oxide and gallium oxide", "design": {"semiconductor": "beta-Ga2O3", "face": "(-201)", "contact": "ErH2"}, "name": "ErH₂ on β-Ga₂O₃(-201)", "semiconductor": "beta-Ga2O3", "semiconductor_face": "(-201)", "contact": "ErH2", "contact_structure": "relaxed from COD 9009012", "contact_space_group": "Fm-3m", "spin": "none, so any magnetic order is left out", "terminating_element": null, "segregated_element": null, "method": "Periodic cells of alternating semiconductor and contact, each with two interfaces and its own orientation of the contact, which takes the strain. The learned potential PET-MAD chose each cell's endings and arrangement. The DFT code then relaxed all but the semiconductor's middle in r²SCAN (PAW, 480 eV). That build's own runs of the bulk crystals set its energies and levels against tables of the crystals' lattices, energies of formation and HSE06 band edges. A barrier joins r²SCAN's Fermi level to the bulk's HSE06 band edges through the electrostatic potential in that middle. It and the interface energy are means of the cell's two interfaces. The interface energy is against the bulk semiconductor and the strained contact, whose strain energy is the learned potential's, at the chemical potentials given, which are in the middle of any range that is left free, and against the pure element for any added atoms. That with no reservoir has each cell at the potentials that favour it least, of those that the two crystals allow. A relaxation has settled once its forces are under 0.12 eV/Å and the next step promises under 0.03 eV, or once they are under 0.35 eV/Å and two steps have gained under 0.03 eV.", "check_against_measurements": {"summary": "This method failed its comparison with measurements on such contacts. Against published electron barriers of 28 contacts on ZnO and β-Ga₂O₃, it was 0.57 eV off (root mean square), and 0.28 eV too low on average. The difference between two contacts was 0.75 eV off, which is worse than the 0.25 eV of predicting none, as it makes barriers vary with the metal far more than measured ones do. Compounds and interface energies are unchecked. That comparison came before the search was made to favour stoichiometric faces, and a rerun of most of its cases was still worse than predicting none. The calculated gaps of ZnO and β-Ga₂O₃ are only 2.50 and 4.19 eV, against a measured 3.35 (as quoted in Allen's thesis, University of Canterbury, 2008) and 4.88 (as quoted by Mock et al., Physical Review B 96, 245205, 2017), so hole barriers are probably too low. So these values are this method's, and aren't known to be a real contact's.", "properties": {}}, "notes": ["the 4f electrons of Er are held in the core, as for a trivalent atom", "every interface is clean and at 0 K; the search lets the outer 3 to 4 Å of each crystal mix, which for a reactive metal can take up most or all of the contact, as that may be only 11 Å thick", "the search is short and can miss the lowest arrangement, and the barriers have no image lowering or band bending", "the k-mesh is shifted to leave out the zone's centre, so states at a band's very edge aren't sampled; a negative barrier means that the Fermi level lies in the band, and its size is rough", "the learned potential was given Y in place of Er", "in choosing the cells, any more or less O than a stoichiometric face has was priced at whichever end of the semiconductor's range of chemical potentials favours it least"], "caution": "Some of these results are doubtful; see the notes after them.", "electron_barrier_eV": -0.09, "hole_barrier_eV": 4.28, "hse06_band_gap_eV": 4.19, "interface_energy_J_per_m2": -4.35, "interface_energy_with_no_reservoir_J_per_m2": -1.23, "values_are": "means over the cells", "cells_without_a_result": 0, "barrier_standard_error_eV": 0.27, "barrier_standard_error_is": "from the 0.27 eV by which such a contact's cells usually scatter", "chemical_potentials_against_the_elements_eV": {"Ga": -2.61, "O": -1.74, "Er": -1.17, "H": -0.59}, "cells": [{"contact_face": "(111)", "contact_strains_percent": [4.3, -4.7], "area_angstrom2": 67.2, "formula": "H48Er30Ga48O83", "electron_barrier_eV": -0.09, "hole_barrier_eV": 4.28, "interface_energy_J_per_m2": -4.35, "rough_electron_barriers_at_the_semiconductors_upper_and_lower_faces_from_the_field_in_its_middle_eV": null, "depth_of_the_deepest_atom_whose_bonding_differs_from_the_bulks_angstrom": 4.8, "k_mesh": [4, 4, 1], "largest_force_eV_per_angstrom": 0.11, "relaxation_settled": true, "thickest_mixed_layer_angstrom": 3.6, "contact_atoms": 78, "contact_atoms_over_3.6_angstrom_from_the_semiconductors": 29, "structure_from_the_learned_potential": {"lattice_angstrom": [[-1.519, 7.369, 0.0], [-9.115, 0.0, 0.0], [-1.306, 1.323, 34.239]], "species": ["H", "Er", "Er", "Er", "Er", "Er", "Er", "H", "H", "H", "H", "O", "H", "H", "H", "H", "H", "O", "H", "O", "O", "Er", "Er", "Er", "Er", "Er", "Er", "O", "H", "O", "O", "O", "O", "Ga", "Ga", "Ga", "Ga", "Ga", "Ga", "O", "O", "O", "O", "O", "O", "O", "O", "O", "Ga", "Ga", "Ga", "Ga", "Ga", "Ga", "O", "O", "O", "O", "O", "O", "O", "O", "O", "Ga", "Ga", "Ga", "Ga", "Ga", "Ga", "O", "O", "O", "O", "O", "O", "O", "O", "O", "Ga", "Ga", "Ga", "Ga", "Ga", "Ga", "O", "O", "O", "O", "O", "O", "O", "O", "O", "Ga", "Ga", "Ga", "Ga", "Ga", "Ga", "O", "O", "O", "O", "O", "O", "O", "O", "O", "Ga", "Ga", "Ga", "Ga", "Ga", "Ga", "O", "O", "O", "O", "O", "O", "O", "O", "O", "Ga", "Ga", "Ga", "Ga", "Ga", "Ga", "O", "O", "O", "O", "O", "O", "O", "O", "O", "Ga", "Ga", "Ga", "Ga", "Ga", "Ga", "O", "O", "O", "O", "O", "O", "O", "O", "O", "Er", "Er", "Er", "Er", "Er", "Er", "O", "H", "H", "H", "H", "O", "H", "H", "H", "H", "H", "H", "H", "H", "Er", "Er", "Er", "Er", "Er", "Er", "H", "H", "H", "H", "H", "H", "H", "H", "H", "H", "H", "H", "Er", "Er", "Er", "Er", "Er", "Er", "H", "H", "H", "H", "H", "H", "H", "H", "H", "H", "H", "H"], "cartesian_positions_angstrom": [[-3.427, 3.507, -18.332], [-3.594, 3.104, -13.785], [-6.815, 4.269, -13.802], [-0.242, 1.881, -13.765], [-4.308, 6.781, -13.767], [-0.986, 5.524, -13.744], [-6.097, 0.589, -13.725], [-6.35, 6.268, -13.06], [-2.273, 1.506, -13.038], [-8.139, 0.194, -13.013], [-2.946, 5.058, -12.968], [-8.863, 3.889, -13.034], [-5.548, 2.54, -13.063], [-5.02, 4.436, -12.415], [-7.611, 2.158, -11.978], [-6.969, 4.317, -11.531], [-3.536, 3.003, -11.571], [-4.27, 6.838, -11.523], [-0.519, 1.74, -11.437], [-0.911, 5.647, -11.309], [-5.936, 0.497, -11.322], [-8.895, 3.779, -10.783], [-6.183, 6.12, -10.763], [-2.959, 5.185, -10.696], [-5.684, 2.685, -10.847], [-8.073, 0.356, -10.646], [-2.438, 1.416, -10.524], [-4.858, 4.649, -9.645], [-7.644, 5.027, -9.432], [-2.515, 7.205, -9.555], [-1.648, 3.338, -9.54], [-7.567, 2.408, -9.416], [-4.272, 2.171, -9.178], [-8.285, 6.485, -8.389], [-6.002, 7.816, -8.37], [-2.895, 7.066, -7.802], [-1.539, 3.077, -7.672], [-7.573, 2.872, -7.57], [-4.597, 3.675, -8.077], [-9.118, 3.934, -7.198], [-6.096, 3.874, -7.046], [-3.052, 3.965, -7.113], [-1.53, 1.337, -6.904], [-4.374, 6.361, -6.835], [-1.648, 6.319, -6.628], [-7.692, 6.18, -6.572], [-7.583, 1.31, -6.59], [-4.579, 1.194, -6.657], [-6.077, 0.584, -5.598], [-3.082, 0.59, -5.563], [-9.069, 0.567, -5.539], [-6.148, 5.192, -5.649], [-3.024, 5.207, -5.562], [-9.111, 5.2, -5.672], [-6.038, 6.958, -4.617], [-3.062, 7.023, -4.582], [-9.121, 6.944, -4.595], [-7.608, 4.526, -4.666], [-4.591, 4.517, -4.715], [-1.517, 4.528, -4.725], [-6.082, 2.06, -4.356], [-3.016, 2.132, -4.467], [-9.117, 2.058, -4.412], [-7.596, 2.919, -3.778], [-4.557, 2.919, -3.778], [-1.519, 2.919, -3.778], [-6.076, 6.838, -2.711], [-3.038, 6.838, -2.711], [-9.115, 6.838, -2.711], [-6.076, 0.329, -2.136], [-3.038, 0.329, -2.136], [-9.115, 0.329, -2.136], [-6.076, 5.181, -1.928], [-3.038, 5.181, -1.928], [-9.115, 5.181, -1.928], [-7.596, 2.778, -1.917], [-4.557, 2.778, -1.917], [-1.519, 2.778, -1.917], [-7.596, 4.521, -0.912], [-4.557, 4.521, -0.912], [-1.519, 4.521, -0.912], [-6.076, 1.811, -0.887], [-3.038, 1.811, -0.887], [-9.115, 1.811, -0.887], [-6.076, 3.554, 0.118], [-3.038, 3.554, 0.118], [-9.115, 3.554, 0.118], [-7.596, 1.152, 0.129], [-4.557, 1.152, 0.129], [-1.519, 1.152, 0.129], [-7.596, 6.003, 0.337], [-4.557, 6.003, 0.337], [-1.519, 6.003, 0.337], [-9.115, 6.863, 0.912], [-6.076, 6.863, 0.912], [-3.038, 6.863, 0.912], [-6.076, 3.413, 1.979], [-3.038, 3.413, 1.979], [-9.115, 3.413, 1.979], [-7.596, 4.273, 2.554], [-4.557, 4.273, 2.554], [-1.519, 4.273, 2.554], [-6.076, 1.755, 2.762], [-3.038, 1.755, 2.762], [-9.115, 1.755, 2.762], [-9.115, 6.722, 2.774], [-6.076, 6.722, 2.774], [-3.038, 6.722, 2.774], [-7.596, 1.096, 3.778], [-4.557, 1.096, 3.778], [-1.519, 1.096, 3.778], [-7.596, 5.754, 3.804], [-4.557, 5.754, 3.804], [-1.519, 5.754, 3.804], [-6.066, 0.127, 4.878], [-3.039, 0.143, 4.831], [-9.106, 0.152, 4.822], [-9.109, 5.113, 4.844], [-6.08, 5.099, 4.864], [-3.048, 5.102, 4.828], [-7.6, 2.536, 5.087], [-4.579, 2.536, 5.046], [-1.526, 2.548, 5.048], [-9.118, 3.447, 5.542], [-6.082, 3.438, 5.602], [-3.063, 3.431, 5.517], [-10.613, 7.402, 6.657], [-4.54, 7.354, 6.679], [-7.555, 7.327, 6.738], [-1.504, 0.837, 7.325], [-4.52, 0.814, 7.364], [-7.572, 0.797, 7.424], [-3.093, 3.277, 7.399], [-1.584, 5.768, 7.476], [-6.15, 3.216, 7.503], [-9.1, 3.275, 7.483], [-4.6, 5.738, 7.542], [-7.567, 5.675, 7.613], [-1.602, 2.473, 8.255], [-4.587, 2.384, 8.417], [-7.69, 2.396, 8.436], [-9.205, 5.192, 8.489], [-3.063, 5.095, 8.534], [-6.043, 5.025, 8.633], [-4.471, 4.01, 9.392], [-1.446, 4.118, 9.402], [-7.381, 3.851, 9.716], [-2.442, 1.692, 9.704], [-5.387, 1.545, 9.902], [-9.054, 6.339, 9.97], [-8.674, 1.675, 10.086], [-3.247, 6.161, 10.16], [-5.95, 6.047, 10.276], [-3.677, 0.642, 11.044], [-1.66, 7.076, 11.074], [-6.858, 2.131, 11.269], [-1.294, 2.934, 11.274], [-7.733, 5.471, 11.332], [-4.334, 4.746, 11.445], [-3.41, 2.841, 12.055], [-9.884, 5.094, 12.079], [-5.735, 0.343, 12.168], [-6.258, 3.987, 12.241], [-8.447, 3.331, 12.416], [-1.284, 1.043, 12.489], [-5.1, 6.402, 12.576], [-2.651, 5.716, 12.975], [-9.458, 7.313, 13.06], [-7.04, 2.07, 13.594], [-7.825, 5.619, 13.585], [-1.315, 3.332, 13.66], [-3.917, 0.787, 13.787], [-4.595, 4.487, 13.689], [-9.149, 1.613, 14.28], [-3.317, 2.783, 14.275], [-9.932, 5.326, 14.286], [-4.077, 6.523, 14.456], [-5.944, 0.341, 14.357], [-6.55, 4.051, 14.492], [-9.466, 7.322, 15.226], [-2.011, 1.208, 15.186], [-5.318, 2.348, 15.182], [-8.623, 3.629, 15.133], [-2.702, 4.808, 15.145], [-6.156, 6.192, 15.147], [-6.693, 3.991, 16.682], [-9.957, 5.272, 16.611], [-4.159, 6.613, 16.635], [-5.902, 0.342, 16.631], [-9.176, 1.584, 16.592], [-3.363, 2.775, 16.637], [-6.165, 6.033, 17.409], [-9.421, 7.292, 17.414], [-2.053, 1.208, 17.444], [-5.368, 2.329, 17.451], [-8.67, 3.594, 17.412], [-2.878, 4.799, 17.364], [-7.371, 1.942, 18.228], [-1.561, 3.226, 18.218], [-4.86, 4.389, 18.226], [-8.135, 5.62, 18.2], [-2.296, 6.856, 18.235], [-4.054, 0.695, 18.171], [-6.135, 6.103, 19.588], [-9.417, 7.287, 19.678], [-2.121, 1.14, 19.694], [-5.413, 2.345, 19.714], [-8.656, 3.544, 19.638], [-2.936, 4.828, 19.592]]}, "structure_relaxed_in_r2scan": {"lattice_angstrom": [[-1.519, 7.369, 0.0], [-9.115, 0.0, 0.0], [-1.407, 1.436, 33.708]], "species": ["H", "Er", "Er", "Er", "Er", "Er", "Er", "H", "H", "H", "H", "O", "H", "H", "H", "H", "H", "O", "H", "O", "O", "Er", "Er", "Er", "Er", "Er", "Er", "O", "H", "O", "O", "O", "O", "Ga", "Ga", "Ga", "Ga", "Ga", "Ga", "O", "O", "O", "O", "O", "O", "O", "O", "O", "Ga", "Ga", "Ga", "Ga", "Ga", "Ga", "O", "O", "O", "O", "O", "O", "O", "O", "O", "Ga", "Ga", "Ga", "Ga", "Ga", "Ga", "O", "O", "O", "O", "O", "O", "O", "O", "O", "Ga", "Ga", "Ga", "Ga", "Ga", "Ga", "O", "O", "O", "O", "O", "O", "O", "O", "O", "Ga", "Ga", "Ga", "Ga", "Ga", "Ga", "O", "O", "O", "O", "O", "O", "O", "O", "O", "Ga", "Ga", "Ga", "Ga", "Ga", "Ga", "O", "O", "O", "O", "O", "O", "O", "O", "O", "Ga", "Ga", "Ga", "Ga", "Ga", "Ga", "O", "O", "O", "O", "O", "O", "O", "O", "O", "Ga", "Ga", "Ga", "Ga", "Ga", "Ga", "O", "O", "O", "O", "O", "O", "O", "O", "O", "Er", "Er", "Er", "Er", "Er", "Er", "O", "H", "H", "H", "H", "O", "H", "H", "H", "H", "H", "H", "H", "H", "Er", "Er", "Er", "Er", "Er", "Er", "H", "H", "H", "H", "H", "H", "H", "H", "H", "H", "H", "H", "Er", "Er", "Er", "Er", "Er", "Er", "H", "H", "H", "H", "H", "H", "H", "H", "H", "H", "H", "H"], "cartesian_positions_angstrom": [[-3.322, 2.788, -18.018], [-3.496, 3.14, -13.651], [-6.75, 4.259, -13.657], [-0.141, 1.877, -13.627], [-4.224, 6.704, -13.586], [-0.898, 5.504, -13.563], [-5.986, 0.588, -13.568], [-6.3, 6.228, -12.925], [-2.169, 1.491, -12.86], [-8.027, 0.173, -12.887], [-2.852, 5.096, -12.81], [-8.752, 3.875, -12.881], [-5.407, 2.534, -12.989], [-4.95, 4.459, -12.336], [-7.41, 2.129, -11.992], [-6.874, 4.304, -11.412], [-3.413, 2.99, -11.501], [-4.246, 6.821, -11.363], [-0.38, 1.816, -11.386], [-0.767, 5.62, -11.247], [-5.75, 0.493, -11.291], [-8.8, 3.779, -10.694], [-6.13, 6.083, -10.675], [-2.832, 5.31, -10.58], [-5.548, 2.678, -10.806], [-7.93, 0.362, -10.609], [-2.292, 1.408, -10.456], [-4.714, 4.568, -9.647], [-7.444, 4.984, -9.254], [-2.232, 7.281, -9.612], [-1.505, 3.275, -9.451], [-7.434, 2.402, -9.424], [-4.182, 2.049, -9.195], [-8.004, 6.495, -8.446], [-5.686, 7.636, -8.271], [-3.166, 7.218, -7.926], [-1.496, 3.105, -7.577], [-7.507, 2.826, -7.594], [-4.514, 3.544, -8.071], [-9.01, 3.856, -7.085], [-6.028, 3.803, -7.064], [-3.035, 3.956, -7.088], [-1.47, 1.411, -6.719], [-4.58, 6.22, -6.511], [-1.84, 6.394, -6.737], [-7.665, 6.171, -6.564], [-7.569, 1.292, -6.582], [-4.513, 1.172, -6.618], [-6.066, 0.581, -5.616], [-3.107, 0.542, -5.465], [-9.081, 0.588, -5.609], [-6.044, 5.205, -5.664], [-3.058, 5.282, -5.63], [-9.041, 5.186, -5.611], [-6.126, 6.966, -4.536], [-3.052, 7.055, -4.538], [-9.167, 6.937, -4.585], [-7.546, 4.53, -4.616], [-4.538, 4.55, -4.584], [-1.5, 4.522, -4.728], [-6.071, 2.046, -4.345], [-3.034, 2.078, -4.358], [-9.116, 2.076, -4.364], [-7.596, 2.919, -3.778], [-4.557, 2.919, -3.778], [-1.519, 2.919, -3.778], [-6.076, 6.838, -2.711], [-3.038, 6.838, -2.711], [-9.115, 6.838, -2.711], [-6.076, 0.329, -2.136], [-3.038, 0.329, -2.136], [-9.115, 0.329, -2.136], [-6.076, 5.181, -1.928], [-3.038, 5.181, -1.928], [-9.115, 5.181, -1.928], [-7.596, 2.778, -1.917], [-4.557, 2.778, -1.917], [-1.519, 2.778, -1.917], [-7.596, 4.521, -0.912], [-4.557, 4.521, -0.912], [-1.519, 4.521, -0.912], [-6.076, 1.811, -0.887], [-3.038, 1.811, -0.887], [-9.115, 1.811, -0.887], [-6.076, 3.554, 0.118], [-3.038, 3.554, 0.118], [-9.115, 3.554, 0.118], [-7.596, 1.152, 0.129], [-4.557, 1.152, 0.129], [-1.519, 1.152, 0.129], [-7.596, 6.003, 0.337], [-4.557, 6.003, 0.337], [-1.519, 6.003, 0.337], [-9.115, 6.863, 0.912], [-6.076, 6.863, 0.912], [-3.038, 6.863, 0.912], [-6.076, 3.413, 1.979], [-3.038, 3.413, 1.979], [-9.115, 3.413, 1.979], [-7.596, 4.273, 2.554], [-4.557, 4.273, 2.554], [-1.519, 4.273, 2.554], [-6.076, 1.755, 2.762], [-3.038, 1.755, 2.762], [-9.115, 1.755, 2.762], [-9.115, 6.722, 2.774], [-6.076, 6.722, 2.774], [-3.038, 6.722, 2.774], [-7.596, 1.096, 3.778], [-4.557, 1.096, 3.778], [-1.519, 1.096, 3.778], [-7.596, 5.754, 3.804], [-4.557, 5.754, 3.804], [-1.519, 5.754, 3.804], [-6.075, 0.114, 4.866], [-3.032, 0.138, 4.822], [-9.097, 0.137, 4.812], [-9.116, 5.098, 4.83], [-6.079, 5.076, 4.825], [-3.038, 5.11, 4.804], [-7.59, 2.549, 5.047], [-4.581, 2.565, 5.023], [-1.514, 2.571, 5.017], [-9.105, 3.43, 5.556], [-6.083, 3.429, 5.643], [-3.055, 3.437, 5.513], [-10.595, 7.379, 6.662], [-4.537, 7.362, 6.686], [-7.564, 7.337, 6.751], [-1.475, 0.845, 7.253], [-4.525, 0.837, 7.316], [-7.574, 0.815, 7.382], [-3.048, 3.304, 7.35], [-1.559, 5.733, 7.431], [-6.133, 3.21, 7.498], [-9.1, 3.255, 7.437], [-4.598, 5.717, 7.442], [-7.59, 5.675, 7.562], [-1.587, 2.451, 8.254], [-4.484, 2.324, 8.521], [-7.681, 2.403, 8.442], [-9.199, 5.148, 8.498], [-3.078, 5.07, 8.462], [-6.044, 5.018, 8.579], [-4.514, 4.013, 9.333], [-1.449, 4.055, 9.372], [-7.47, 3.902, 9.68], [-2.737, 1.732, 9.528], [-5.533, 1.584, 9.884], [-9.085, 6.384, 9.897], [-8.802, 1.67, 9.979], [-3.222, 6.136, 10.031], [-5.975, 6.108, 10.19], [-3.789, 0.733, 11.09], [-1.7, 7.055, 11.024], [-7.003, 2.088, 11.284], [-1.362, 2.931, 11.261], [-7.737, 5.54, 11.231], [-4.369, 4.8, 11.339], [-3.434, 2.93, 11.943], [-9.842, 5.096, 11.97], [-5.75, 0.33, 12.053], [-6.325, 3.99, 12.097], [-8.595, 3.142, 12.348], [-1.459, 0.984, 12.37], [-4.995, 6.474, 12.368], [-2.629, 5.763, 12.762], [-9.428, 7.84, 12.584], [-6.983, 2.146, 13.509], [-7.865, 5.68, 13.462], [-1.382, 3.351, 13.47], [-3.926, 0.902, 13.502], [-4.626, 4.621, 13.535], [-9.163, 1.689, 14.089], [-3.388, 2.923, 14.187], [-9.968, 5.277, 14.197], [-3.993, 6.755, 14.102], [-5.88, 0.394, 14.231], [-6.522, 4.104, 14.362], [-9.412, 7.356, 14.895], [-2.033, 1.328, 14.954], [-5.342, 2.348, 14.933], [-8.598, 3.679, 14.908], [-2.785, 4.93, 14.921], [-6.026, 6.191, 14.898], [-6.716, 4.114, 16.485], [-9.959, 5.324, 16.389], [-4.128, 6.606, 16.351], [-5.894, 0.431, 16.4], [-9.186, 1.655, 16.311], [-3.324, 2.806, 16.446], [-6.139, 6.203, 17.17], [-9.438, 7.388, 17.081], [-2.068, 1.242, 17.127], [-5.343, 2.468, 17.157], [-8.664, 3.651, 17.134], [-2.878, 4.904, 17.074], [-7.367, 2.035, 17.878], [-1.553, 3.289, 17.888], [-4.85, 4.508, 17.915], [-8.149, 5.714, 17.852], [-2.274, 6.907, 17.885], [-4.062, 0.835, 17.879], [-6.135, 6.18, 19.25], [-9.45, 7.377, 19.324], [-2.144, 1.238, 19.392], [-5.394, 2.466, 19.407], [-8.68, 3.651, 19.277], [-2.914, 4.916, 19.285]]}}], "notes_on_the_results": {"why_null": "Values of rough_electron_barriers_at_the_semiconductors_upper_and_lower_faces_from_the_field_in_its_middle_eV that aren't known to be sound are left out.", "notes": ["in cell 1 one or more of the contact's atoms have at least four O neighbours, as in their oxide, which the mixed layer's thickness can miss; the barrier is that of this reacted interface", "in cell 1 the two interfaces together hold much more O than the semiconductor's formula gives, as the search could add and remove atoms; a real contact with less O to draw on could have another barrier", "at electron barriers under 0.31 eV the Fermi level is inside r²SCAN's own conduction band, whose electrons may hold the barrier up", "in its cell the two crystals have mixed, so the interface isn't abrupt: the barrier there is that of the mixed layer found, and not of the contact's own crystal and face, and the interface energy includes the heat of that reaction, as far as this thin cell and short search let it go", "the search could add or remove atoms at the chemical potentials given, as if from a reservoir, and the interface energy includes what that gained; had the two crystals been their only source, with pure elements left over, the same cells would give −1.23 J/m², or less if those elements reacted in turn", "the valence edge is the highest level on the k-mesh, without spin–orbit coupling, so the gap and the hole barrier may be a little over this method's converged values", "the bulk lattices, and any relaxation that isn't's, with its printed forces, are from older builds, which hold a lanthanide's 4f shell in the core by other PAW files: pslibrary's, with an added f projector"]}, "run_times": ["structure search with the learned potential PET-MAD, 2 runs (209 to 228 atoms): 1,702 to 2,147 s each on 16 vCPUs (AMD EPYC).", "r²SCAN relaxation (209 atoms): 544 s on 16 vCPUs (AMD EPYC).", "r²SCAN single point of a contact's cell (209 atoms): 111 s on 32 vCPUs (AMD EPYC).", "r²SCAN single point of the bulk semiconductor in the DFT code (10 atoms): 6 s on 16 vCPUs (AMD EPYC).", "r²SCAN single points of the bulk references in the DFT code, 6 runs (2 to 10 atoms): 3 to 10 s each on 8 vCPUs (AMD EPYC, Intel Xeon)."]}